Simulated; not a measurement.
{"formula": "Ba3BiO6", "space_group": "R-3", "property": "Bader charges", "method": {"name": "r²SCAN, with Bader's analysis of the density", "program": "our DFT code", "known_error": "In our tests on over 100 crystals, our DFT code's and VASP's mean charges of an element differed by 0.01 e in the median, and by about 0.3 e at most, in perchlorates, where our DFT code's match a calculation with all the electrons."}, "notes": ["A Bader charge is not an oxidation state: in a salt it's usually smaller, and in an alloy it also counts how the atoms share the space.", "Our own script averages the atoms' charges, and gives any maximum of the density on a bond between two like atoms of a non-metal or metalloid to those atoms.", "Electrons between the atoms, as in an electride, count as an atom's unless the density has a maximum there.", "The values leave out spin–orbit coupling.", "The remaining notes are on the crystal's structure and ground state.", "r²SCAN can give a metal moments that are too large, or that the real one lacks, and can choose the wrong order."], "caution": "The crystal's structure or ground state is in some doubt; see the notes after the results.", "values": {"mean_charges_e": {"Ba": 1.59, "Bi": 2.58, "O": -1.22}, "mean_basin_volumes_Å3": {"Ba": 24.8, "Bi": 12.4, "O": 16.3}}, "structure": {"cell": {"a": 6.506, "c": 15.133}, "sites": [["Ba", "3a", 0, 0, 0], ["Ba", "6c", 0, 0, 0.2622], ["Bi", "3b", 0, 0, 0.5], ["O", "18f", 0.0469, 0.2829, 0.5813]], "relaxed_in": "r²SCAN", "starting_structure": "a calculated one from the Alexandria database"}, "ground_state": {"method": "r²SCAN", "program": "our DFT code", "energy_above_hull_meV_per_atom": 82, "magnetic_order": "ferromagnetic", "kind_of_order_is_decided_in_this_method": false}, "notes_on_the_results": {"notes": ["The remaining notes are on the crystal's structure and ground state.", "Another structure of this formula, one from Alexandria in space group P2_1/c, lies 12 meV per atom below the crystal.", "The crystal's carriers and moments are those of holes in its anions' p bands. A functional without exact exchange spreads such holes too far, and so can a hybrid on the same symmetric structure. A real crystal would probably trap them, on single anions or in bonds between two, and not be a magnetic metal."]}, "run_times": {"this_property": ["Our DFT code, r²SCAN single point with Bader charges (10 atoms, 8×8×8 k-mesh, spin-polarised): 21 s on 16 vCPUs (AMD EPYC)."]}}